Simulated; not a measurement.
{"formula": "Cs2RbOCl", "space_group": "Cmcm", "property": "orbital make-up of the electronic states", "method": {"name": "r²SCAN+rVV10, with Löwdin's projections of the states", "program": "our DFT code", "known_error": "In our tests on 61 crystals, our DFT code and VASP agreed within 0.05 eV on a centre and 1 point on a share nine times in ten, but another choice of orbitals often changes a share by 10 to 60% of itself, and typically moves a centre by 0.1 eV, or by 0.3 for an early metal's d and 0.7 for a metal's p."}, "notes": ["Our DFT code projects the states on free atoms' orbitals, made orthogonal by Löwdin's method, and our own script averages over energy, so counts and shares are approximate.", "A shell's centre is the mean energy of the middle 80% of its filled states, over all its element's atoms, and its marks are the means around their 10% and 90% points. Its count includes its share of the bonds, so a formally empty shell has one too.", "What a shell has below the lowest energy that is counted, as in the 2s bands of N, O and F, is left out, so its count can be short.", "Energies are from the valence-band top, and states are counted down to −12 eV, or −17 for Cs 5p and Rb 4p. A shell may have gaps between its marks, so its centre is a mean and needn't be a level. Weight in a distant band can pull a mark far out, and the centre too.", "The shares of the highest filled and the lowest empty state are means over any states that are degenerate with them. Those within 0.3 eV can differ, since a flatter band nearby can outweigh that state.", "The empty d shell of Cs isn't projected on, so the other atoms' shares take in part of that weight.", "These states are calculated without spin–orbit coupling, which would split Cs 5p and Rb 4p.", "The remaining notes are on the crystal's structure and ground state.", "The gap in r²SCAN+rVV10 is typically 20 to 30% too narrow, by our tests."], "caution": "Some of these results are doubtful; see the notes after them.", "values": {"filled_shells": {"Cs 5p": {"electrons_per_atom": 5.9, "centre_eV": -8.79, "lower_mark_eV": -9.3, "upper_mark_eV": -8.4}, "Rb 4p": {"electrons_per_atom": 6.0, "centre_eV": -11.55, "lower_mark_eV": -11.9, "upper_mark_eV": -11.2}, "O 2p": {"electrons_per_atom": 5.4, "centre_eV": -0.32, "lower_mark_eV": -0.7, "upper_mark_eV": -0.1}, "Cl 3p": {"electrons_per_atom": 5.8, "centre_eV": -3.86, "lower_mark_eV": -4.0, "upper_mark_eV": -3.7}}, "shares_within_0.3_eV_of_the_valence_band_top_percent": {"O 2p": 89, "the rest": 11}, "shares_within_0.3_eV_of_the_conduction_band_bottom_percent": {"O 2p": 1, "Cl 3p": 1, "the rest": 98}, "shares_of_the_highest_filled_state_percent": {"O 2p": 92, "the rest": 8}, "shares_of_the_lowest_empty_state_percent": {"the rest": 100}}, "structure": {"cell": {"a": 4.241, "b": 14.531, "c": 10.546}, "sites": [["Cs", "8f", 0, 0.371, 0.0482], ["Rb", "4c", 0, 0.0642, 0.25], ["O", "4a", 0, 0, 0], ["Cl", "4c", 0, 0.734, 0.25]], "relaxed_in": "r²SCAN+rVV10", "starting_structure": "a calculated one from the Alexandria database"}, "ground_state": {"method": "r²SCAN+rVV10", "program": "our DFT code", "energy_above_hull_meV_per_atom": 25, "magnetic_order": "none"}, "notes_on_the_results": {"notes": ["The highest energy at which Cs 5p holds most of the states is −8.19 eV, and the next band begins 4.05 eV above that. The highest energy at which Rb 4p holds most of the states is −11.09 eV, and the next band begins 1.65 eV above that.", "The rest of the states lies in shells that aren't named, such as most elements' outer s, or in no orbital, as between the atoms. At the conduction-band bottom it is so large that the named shells are a poor description. Most metals' empty p shells aren't projected on, so their neighbours' counts and shares take in part of that weight."]}, "run_times": {"this_property": ["Our DFT code, r²SCAN+rVV10 single point with density of states (10 atoms, 108 k-points, 1,176-point k-mesh for the density of states): 59 s on 16 vCPUs (Intel Xeon)."]}}